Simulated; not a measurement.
{"formula": "Cu2FeSbO6", "space_group": "Ibca", "property": "magnetic ground state among collinear orders", "method": {"name": "r²SCAN+U (U = 3 eV on Cu and 2.5 eV on Fe)", "program": "dft", "known_error": "On oxides and halides with a U in our tests, it told rightly whether a magnet has a net moment or is an antiferromagnet in 158 of 184, missed measured ordered moments by 0.3 μB on average, and gave an order to 10 of 11 that really have none. Its competing phases and elements may have used any of our builds. Put on one zero, their energies agreed within 0.13 meV per atom in nine of ten, but about one magnetic run in fifty ended in another state."}, "notes": ["The moments are spins alone, and a site's is that within a sphere whose radius is about 0.4 of its atom's shortest bond.", "A label such as Cu1 counts that element's sites, in the structure's order.", "The values with spin–orbit coupling rest on a further run, with no atom moved and the spins started along c. All the others leave it out.", "In our tests on ten oxides and oxychlorides of divalent Cu, the gap in r²SCAN with a U missed measured ones by 0.4 eV on average, and was from 1.0 too narrow to 0.4 too wide.", "Where Cu is beyond divalent, the gap and the moments can be false: r²SCAN with a U gave both to LaCuO₃, whose films are paramagnetic metals (Wang et al., arXiv:2504.07369, 2025)."], "caution": "Some of these results are doubtful; see the notes after them.", "values": {"magnetic_order": "antiferromagnetic", "kind_of_order_is_decided_in_this_method": false, "net_moment_μB_per_formula_unit": 0.0, "site_moments_μB": {"Cu1": [0.71, -0.71], "Cu2": [0.71, -0.71], "Fe": [3.95, -3.95], "O1": [0.08, -0.08, 0.04, -0.04], "O2": [0.15, -0.15, 0.03, -0.03], "O3": [0.04, -0.04]}, "with_spin_orbit": {"sizes_of_spin_moments_μB": {"Cu": 0.71, "Fe": 3.95, "O": {"from": 0.03, "to": 0.15}}}, "without_it_on_the_same_k_points": {"sizes_of_spin_moments_μB": {"Cu": 0.71, "Fe": 3.95, "O": {"from": 0.03, "to": 0.15}}}, "list_of_orders": [{"order": "the ground state's order (spins opposed in half of the Cu2–Fe pairs at 3.13 Å and half of the Cu1–Cu2 pairs at 3.20 Å)", "energy_meV_per_magnetic_atom": -18.9}, {"order": "Cu opposed to Fe (spins opposed in all of the Cu2–Fe pairs at 3.13 Å and none of the Cu1–Cu2 pairs at 3.20 Å)", "energy_meV_per_magnetic_atom": -17.9}, {"order": "spins opposed in 3/4 of the Cu2–Fe pairs at 3.13 Å and 1/4 of the Cu1–Cu2 pairs at 3.20 Å", "energy_meV_per_magnetic_atom": -16.4}, {"order": "parallel spins", "energy_meV_per_magnetic_atom": 0}]}, "structure": {"cell": {"a": 9.598, "b": 9.511, "c": 9.622}, "sites": [["Cu", "8c", 0.0281, 0, 0.25], ["Cu", "8e", 0, 0.25, 0.0301], ["Fe", "8d", 0.25, 0.4595, 0], ["Sb", "8b", 0.25, 0.25, 0.25], ["O", "16f", 0.111, 0.1198, 0.6576], ["O", "16f", 0.1255, 0.1762, 0.3948], ["O", "16f", 0.1729, 0.0986, 0.1302]], "relaxed_in": "r²SCAN+U (U = 3 eV on Cu and 2.5 eV on Fe)", "starting_structure": "a calculated one from the Materials Project"}, "ground_state": {"method": "r²SCAN+U", "program": "dft", "energy_above_hull_meV_per_atom": 28}, "notes_on_the_results": {"notes": ["By their coarse meshes of k-points, the list's energies can be several meV off.", "The magnetic order is undecided, since the lowest states are too close to rank with confidence. One of them has a net moment of 3.0 μB per formula unit, and the values are for another. Spins are opposed in half of the Cu2–Fe pairs at 3.13 Å and in half of the Cu1–Cu2 pairs at 3.19 Å.", "This is the lowest state found from 18 collinear starts. The list's distances and energies, per Cu or Fe atom, are from rougher runs with fewer k-points, on the structure relaxed from parallel spins. With the two compared states relaxed and with the full k-points, this state lies 20 meV per Cu or Fe atom below parallel spins. The list leaves out further states, from −16.2 up.", "In its magnetic order, a distortion shifts atoms by up to 0.01 Å, which is averaged out in the structure that is given.", "The electrons with a U may settle in several states, and this is the lowest that a search found in this cell."]}}